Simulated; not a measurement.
{"material": "amorphous SiO₂/largely crystalline HfO₂ with an oxide layer of Nb, at 10.9×10¹⁴ cations/cm²", "family": "thinner and thicker dipole layers between amorphous silica and largely crystalline hafnia", "design": {"dopant": "Nb", "codopant": null, "share": 50, "cations": 12}, "added_cations_1e14_per_cm2": {"Nb": 10.88}, "method": "Learned potentials made this structure. NEP89 quenched the two films, and PET-MAD relaxed them, and then, with every mass set to 25 u, melted the middle of the stack at 5000 K, held it at 3200 K for 4.5 ps, cooled it to 1400 K in 9 ps and then to 100 K, and relaxed it. r²SCAN at 500 eV (PAW, Γ point, dipole correction) then relaxed it for up to 12 steps, towards 0.12 eV/Å. Atoms tagged 0 stayed where the potentials put them, and those tagged 2 moved as one body. The undoped stacks' and crystalline oxides' values were calculated beforehand in the DFT code, with the same PAW files. A threshold shift is the vacuum step of a blank, which is the same stack with a layer of HfO₂, less this stack's. The blank's layer has as many cations as this one. What HSE06 adds to the blank is taken from a blank with eight. No cell was tested for whether bonds still join the silica to the hafnia.", "check_against_measurements": "At this dose the method failed its check. With La, Al and Y, mean shifts from the blank were 0.37 V off, where predicting no shift gives 0.29, though the three came out in the measured order. From the stack with no layer, which wasn't the check's zero, they were 0.20 V off. The measured values were interpolated or scaled from other doses, and the other elements and quantities are unchecked at this one. No measured shift was compared for Nb.", "limits": "There is no silicon channel, gate metal or fixed charge, and the layer was put at the interface by hand. The potentials have no explicit long-range electrostatics. PET-MAD's energies favour large dipoles more than r²SCAN's do, so it probably exaggerates differences between layers. The slab's free faces can set its gap. The melt's height is fixed by an assumed volume for each oxide, which the added thickness mostly repeats.", "note": "This is one small glass. Its step scatters from glass to glass by 0.6 to 1.2 V, depending on the layer, so only the mean of many is a prediction. A state's shares are as the DFT code divides it among the atoms, and another division would give other shares.", "zero_of_the_shifts": "The blank only adds HfO₂ to HfO₂, which should shift nothing, yet its vacuum step lies 0.41 ± 0.05 V from that of the stack with no layer, for an unknown cause. So the zero of these shifts is unsure by about that much, and those from the blank were mostly more negative than the measured ones.", "threshold_shift_of_all_cells_V": {"mean": -0.447, "standard_error": 0.063, "cells": 127, "mean_from_the_stack_with_no_layer": -0.03}, "r2SCAN": {"vacuum_step_hafnia_less_silica_eV": -1.195, "slab_gap_eV": 2.977, "highest_filled_state_shares": {"O": 0.95, "Si": 0.0, "Hf": 0.05, "Nb": 0.0}, "lowest_empty_state_shares": {"O": 0.3, "Si": 0.0, "Hf": 0.04, "Nb": 0.65}, "threshold_shift_V": -0.66, "largest_force_left_eV_per_angstrom": 0.112, "dopants": {"Nb": {"effective_coordination_number": 4.6, "oxygen_bond_angstrom": 1.911, "share_of_its_oxygens_on_Si": 0.23, "share_of_its_oxygens_on_Hf": 0.37}}, "Si_O_Si_bridges": 43, "oxygens_on_one_Si": 10, "O_O_bonds": 0}, "structure_from_the_learned_potentials": {"cell_angstrom": [10.5, 10.5, 32.0], "elements": "O O Si O O Si O Si Si O O O Si O O O O O O O O O O Si O O O O O Si Si O Si Si O O O O Si O O O O Si Si O Si Si Si O O Si Si O Si O O O Si O O O Si O Si O O Si O O O Si O O Hf O O O Hf O Hf O O O O O O Hf O O Hf O O O O O Hf O Hf O Hf O Hf O Hf Hf O Hf Hf Hf O Hf O O Hf O O Hf O Hf O Hf O O O O O O O O Hf Hf O Hf O O O O Hf O Hf O O O Nb Nb O O O O O Nb Nb O O O O Nb O O O O O O O O Nb O O Nb Nb Nb O O Nb O Nb O O O O Nb O O O O", "tags": "101110010000011110111100011001100101111000100010100000101101001000011010121221211211122112111121122211222212222121212122112212211112111222211212111111111111111111111111111111111111111111", "positions_angstrom": [[7.169, 7.209, 11.78], [4.267, 9.809, 9.054], [1.641, 0.757, 11.912], [9.992, 2.675, 13.722], [0.569, 1.887, 11.506], [1.011, 0.326, 7.007], [6.202, 9.382, 7.134], [6.768, 0.572, 12.394], [4.406, 6.244, 7.476], [1.91, 1.123, 5.906], [3.037, 5.492, 7.867], [6.726, 3.792, 5.446], [10.164, 8.204, 6.894], [1.082, 6.264, 10.125], [6.727, 9.757, 11.416], [2.461, 4.667, 20.467], [9.009, 3.599, 11.495], [7.624, 4.59, 7.864], [2.511, 8.355, 10.118], [9.079, 3.969, 18.893], [2.644, 1.257, 13.085], [2.58, 0.491, 10.64], [8.337, 10.475, 8.125], [10.288, 6.881, 9.436], [7.386, 8.302, 9.173], [2.095, 3.956, 9.672], [5.723, 8.148, 13.817], [5.408, 3.419, 7.728], [9.9, 5.67, 8.43], [8.556, 2.069, 14.289], [6.775, 6.995, 13.341], [10.489, 1.35, 7.713], [3.357, 1.663, 6.432], [1.88, 5.086, 10.823], [8.288, 2.269, 6.793], [1.017, 4.394, 12.046], [3.208, 5.965, 11.274], [3.324, 7.131, 14.587], [6.623, 8.295, 10.678], [9.252, 4.658, 5.942], [2.946, 2.609, 7.713], [0.332, 9.541, 6.281], [5.084, 7.784, 10.504], [2.288, 4.052, 8.042], [7.985, 3.82, 6.474], [8.599, 2.178, 9.428], [7.824, 2.886, 10.649], [4.647, 9.438, 7.513], [2.74, 9.855, 9.536], [0.233, 6.815, 6.259], [1.908, 10.267, 8.231], [6.268, 4.406, 8.717], [8.918, 1.454, 8.031], [4.84, 5.424, 6.11], [4.121, 8.395, 13.923], [10.433, 8.205, 8.509], [3.48, 8.408, 12.444], [6.695, 3.968, 10.184], [7.622, 9.087, 7.788], [9.613, 7.489, 10.809], [4.16, 0.255, 6.66], [5.475, 5.844, 8.684], [10.41, 3.178, 12.217], [4.175, 7.852, 7.266], [10.364, 5.351, 6.898], [8.543, 8.26, 6.735], [1.026, 4.237, 7.041], [3.588, 7.559, 11.07], [5.897, 5.583, 13.48], [4.233, 2.712, 5.516], [6.894, 1.814, 11.375], [5.255, 3.833, 6.131], [4.55, 8.182, 19.244], [6.67, 0.683, 26.493], [6.96, 2.393, 22.456], [6.673, 4.183, 26.503], [1.419, 0.681, 26.494], [8.087, 0.688, 22.554], [2.714, 9.424, 26.125], [8.993, 9.349, 21.202], [6.783, 5.865, 22.39], [9.44, 2.431, 24.734], [5.534, 0.797, 22.952], [4.84, 2.99, 14.631], [3.877, 3.107, 18.489], [9.112, 7.683, 26.546], [6.718, 5.93, 24.542], [4.185, 4.032, 21.451], [3.048, 2.175, 21.052], [6.715, 9.433, 24.536], [1.495, 5.686, 22.418], [0.238, 0.498, 22.805], [0.969, 10.304, 20.455], [5.56, 7.643, 22.895], [6.719, 2.44, 24.54], [0.295, 2.665, 20.589], [1.625, 6.226, 19.305], [1.467, 5.927, 24.542], [2.717, 2.427, 26.127], [6.671, 7.684, 26.495], [7.24, 9.344, 22.493], [5.161, 5.862, 21.049], [7.966, 9.43, 26.12], [4.187, 9.426, 24.734], [0.053, 0.681, 25.02], [7.967, 2.429, 26.124], [0.43, 7.94, 19.302], [7.967, 5.93, 26.127], [2.716, 5.925, 26.129], [0.052, 7.68, 25.021], [3.86, 7.677, 26.552], [4.477, 0.634, 21.266], [3.865, 4.176, 26.554], [8.043, 4.18, 22.585], [5.301, 7.678, 25.024], [0.486, 7.636, 22.764], [4.189, 5.928, 24.741], [9.635, 0.774, 21.044], [1.418, 7.677, 26.497], [0.056, 4.18, 25.024], [4.644, 0.984, 16.503], [1.332, 9.414, 22.312], [9.111, 0.678, 26.545], [9.438, 9.431, 24.728], [8.046, 5.672, 20.66], [3.859, 0.672, 26.547], [1.469, 2.437, 24.54], [10.1, 9.185, 16.885], [8.382, 2.444, 20.886], [6.372, 10.124, 17.944], [4.422, 7.839, 21.185], [5.306, 4.18, 25.028], [3.021, 4.553, 22.903], [0.767, 9.82, 18.421], [1.39, 4.3, 18.376], [4.192, 2.43, 24.74], [1.465, 9.428, 24.538], [9.115, 4.178, 26.548], [5.301, 0.678, 25.022], [8.066, 7.468, 22.368], [9.202, 7.434, 20.542], [1.422, 4.18, 26.502], [2.717, 6.703, 17.773], [9.439, 5.93, 24.738], [1.874, 2.829, 19.634], [3.926, 1.174, 14.472], [4.396, 0.496, 19.249], [3.743, 9.77, 14.694], [2.509, 7.099, 21.056], [5.573, 2.44, 20.951], [9.827, 6.402, 16.576], [3.584, 6.218, 16.191], [6.148, 4.283, 14.795], [0.036, 4.349, 22.672], [7.802, 8.649, 16.169], [9.351, 0.236, 18.868], [5.413, 0.742, 13.284], [9.376, 7.638, 15.474], [0.836, 9.888, 12.247], [4.755, 7.939, 16.572], [8.464, 1.761, 15.88], [8.786, 8.981, 13.18], [1.47, 1.708, 18.157], [0.277, 7.52, 14.049], [5.844, 9.498, 21.081], [2.403, 1.989, 15.529], [1.562, 3.227, 16.628], [3.307, 9.557, 21.92], [8.125, 8.03, 18.959], [4.483, 9.264, 17.765], [5.114, 1.812, 18.088], [9.27, 4.165, 21.04], [5.088, 5.182, 16.243], [2.348, 4.773, 15.869], [10.212, 8.367, 12.454], [8.017, 6.719, 14.34], [8.137, 9.464, 17.797], [2.627, 9.6, 17.714], [0.06, 5.777, 20.632], [7.492, 3.281, 13.972], [8.041, 0.813, 13.399], [8.465, 3.271, 17.292], [5.611, 4.118, 22.929], [6.883, 2.435, 18.094], [7.511, 4.459, 16.314], [10.291, 3.375, 16.389]]}, "structure_after_r2SCAN": {"cell_angstrom": [10.5, 10.5, 32.0], "elements": "O O Si O O Si O Si Si O O O Si O O O O O O O O O O Si O O O O O Si Si O Si Si O O O O Si O O O O Si Si O Si Si Si O O Si Si O Si O O O Si O O O Si O Si O O Si O O O Si O O Hf O O O Hf O Hf O O O O O O Hf O O Hf O O O O O Hf O Hf O Hf O Hf O Hf Hf O Hf Hf Hf O Hf O O Hf O O Hf O Hf O Hf O O O O O O O O Hf Hf O Hf O O O O Hf O Hf O O O Nb Nb O O O O O Nb Nb O O O O Nb O O O O O O O O Nb O O Nb Nb Nb O O Nb O Nb O O O O Nb O O O O", "tags": "101110010000011110111100011001100101111000100010100000101101001000011010121221211211122112111121122211222212222121212122112212211112111222211212111111111111111111111111111111111111111111", "positions_angstrom": [[7.141, 7.018, 11.692], [4.267, 9.809, 9.054], [1.607, 0.614, 11.95], [10.037, 2.524, 13.7], [0.572, 1.762, 11.481], [1.011, 0.326, 7.007], [6.202, 9.382, 7.134], [6.806, 0.452, 12.33], [4.406, 6.244, 7.476], [1.91, 1.123, 5.906], [3.037, 5.492, 7.867], [6.726, 3.792, 5.446], [10.164, 8.204, 6.894], [0.968, 6.218, 10.282], [6.795, 9.62, 11.4], [2.457, 4.261, 20.353], [9.0, 3.499, 11.522], [7.624, 4.59, 7.864], [2.527, 8.21, 9.955], [9.111, 3.59, 18.814], [2.675, 1.129, 13.058], [2.521, 0.281, 10.684], [8.337, 10.475, 8.125], [10.288, 6.881, 9.436], [7.386, 8.302, 9.173], [2.017, 3.932, 9.644], [5.617, 7.835, 13.688], [5.408, 3.419, 7.728], [9.9, 5.67, 8.43], [8.601, 1.874, 14.198], [6.67, 6.684, 13.211], [10.489, 1.35, 7.713], [3.357, 1.663, 6.432], [1.84, 5.01, 10.838], [8.288, 2.269, 6.793], [1.033, 4.261, 12.059], [3.216, 5.85, 11.178], [3.212, 6.882, 14.462], [6.63, 8.185, 10.652], [9.252, 4.658, 5.942], [2.946, 2.609, 7.713], [0.332, 9.541, 6.281], [5.074, 7.735, 10.475], [2.288, 4.052, 8.042], [7.985, 3.82, 6.474], [8.599, 2.178, 9.428], [7.796, 2.831, 10.655], [4.647, 9.438, 7.513], [2.731, 9.758, 9.5], [0.233, 6.815, 6.259], [1.908, 10.267, 8.231], [6.268, 4.406, 8.717], [8.918, 1.454, 8.031], [4.84, 5.424, 6.11], [4.029, 8.141, 13.818], [10.433, 8.205, 8.509], [3.366, 8.255, 12.351], [6.693, 3.94, 10.182], [7.622, 9.087, 7.788], [9.537, 7.534, 10.759], [4.16, 0.255, 6.66], [5.475, 5.844, 8.684], [10.418, 3.054, 12.199], [4.175, 7.852, 7.266], [10.364, 5.351, 6.898], [8.543, 8.26, 6.735], [1.026, 4.237, 7.041], [3.569, 7.446, 10.969], [5.799, 5.268, 13.291], [4.233, 2.712, 5.516], [6.858, 1.719, 11.324], [5.255, 3.833, 6.131], [4.496, 7.813, 19.099], [6.684, 0.256, 26.353], [6.957, 1.973, 22.313], [6.687, 3.756, 26.363], [1.433, 0.254, 26.354], [8.086, 0.269, 22.421], [2.728, 8.996, 25.985], [8.996, 8.924, 21.092], [6.781, 5.45, 22.252], [9.454, 2.004, 24.594], [5.536, 0.38, 22.807], [4.903, 2.73, 14.642], [3.879, 2.731, 18.354], [9.125, 7.256, 26.406], [6.732, 5.502, 24.401], [4.188, 3.622, 21.311], [3.045, 1.763, 20.926], [6.729, 9.006, 24.396], [1.506, 5.265, 22.285], [0.249, 0.067, 22.671], [0.962, 9.87, 20.321], [5.562, 7.233, 22.751], [6.733, 2.012, 24.399], [0.294, 2.241, 20.498], [1.632, 5.844, 19.191], [1.481, 5.5, 24.401], [2.731, 2.0, 25.987], [6.685, 7.257, 26.355], [7.236, 8.926, 22.358], [5.157, 5.455, 20.906], [7.98, 9.002, 25.98], [4.201, 8.998, 24.594], [0.067, 0.254, 24.88], [7.981, 2.002, 25.984], [0.409, 7.524, 19.146], [7.981, 5.503, 25.986], [2.729, 5.498, 25.989], [0.066, 7.253, 24.88], [3.874, 7.25, 26.412], [4.473, 0.208, 21.132], [3.879, 3.748, 26.413], [8.05, 3.766, 22.469], [5.315, 7.25, 24.884], [0.488, 7.214, 22.625], [4.203, 5.5, 24.601], [9.629, 0.351, 20.928], [1.432, 7.25, 26.356], [0.07, 3.753, 24.884], [4.698, 0.634, 16.41], [1.338, 8.987, 22.181], [9.125, 0.25, 26.405], [9.452, 9.004, 24.588], [8.045, 5.257, 20.541], [3.873, 0.245, 26.407], [1.483, 2.01, 24.4], [10.022, 8.796, 16.758], [8.377, 2.031, 20.76], [6.351, 9.766, 17.861], [4.428, 7.428, 21.031], [5.32, 3.752, 24.888], [3.045, 4.148, 22.772], [0.729, 9.403, 18.3], [1.412, 3.925, 18.267], [4.206, 2.002, 24.6], [1.479, 9.001, 24.398], [9.129, 3.751, 26.407], [5.315, 0.25, 24.882], [8.062, 7.047, 22.244], [9.197, 7.016, 20.419], [1.436, 3.753, 26.362], [2.712, 6.336, 17.65], [9.453, 5.503, 24.597], [1.861, 2.422, 19.536], [3.966, 0.922, 14.433], [4.362, 0.112, 19.119], [3.713, 9.525, 14.595], [2.507, 6.703, 20.92], [5.579, 2.01, 20.784], [9.749, 6.025, 16.397], [3.55, 5.93, 16.038], [6.17, 4.067, 14.7], [0.052, 3.928, 22.536], [7.708, 8.214, 16.108], [9.334, -0.173, 18.763], [5.484, 0.536, 13.269], [9.288, 7.287, 15.332], [0.763, 9.797, 12.382], [4.705, 7.647, 16.409], [8.463, 1.483, 15.762], [8.746, 8.72, 13.361], [1.437, 1.337, 18.067], [0.224, 7.188, 13.898], [5.843, 9.086, 20.936], [2.439, 1.622, 15.526], [1.563, 2.914, 16.534], [3.308, 9.141, 21.784], [8.091, 7.628, 18.867], [4.44, 8.933, 17.642], [5.142, 1.453, 18.012], [9.276, 3.752, 20.933], [5.11, 4.991, 16.115], [2.378, 4.422, 15.741], [10.151, 8.245, 12.468], [7.876, 6.332, 14.236], [8.096, 9.059, 17.704], [2.582, 9.259, 17.565], [0.066, 5.367, 20.503], [7.516, 3.06, 13.879], [8.157, 0.65, 13.23], [8.463, 2.951, 17.197], [5.618, 3.689, 22.776], [6.907, 2.084, 17.995], [7.506, 4.161, 16.252], [10.293, 3.056, 16.307]]}, "run_times": ["melt and quench of 2 cells with the learned potential PET-MAD, 64 runs (186 atoms): 3,165 to 6,610 s each on 4 vCPUs (AMD EPYC, Intel Xeon).", "r²SCAN relaxation, 128 runs (186 atoms): 113 to 1,153 s each on 16 vCPUs (AMD EPYC, Intel Xeon).", "HSE06 single point, 4 runs (186 atoms): 591 to 1,228 s each on 16 vCPUs (AMD EPYC, Intel Xeon)."]}